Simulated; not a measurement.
{"formula": "K4Zr5O12", "space_group": "P-3m1", "property": "elastic stiffness", "method": {"name": "r²SCAN, from the stresses under strains of about 1% with the atoms relaxed, at 0 K", "program": "dft", "known_error": "In our tests of r²SCAN on semiconductors and insulators without moments, the bulk modulus was typically 6% from the measured one (167 crystals), and the shear modulus 4%, mostly too high (57)."}, "notes": ["The constants are the independent ones, in Voigt's notation, with x along a and y in the plane of a and b.", "The first three moduli are a polycrystal's, as Hill's means of Reuss's and Voigt's bounds, and they give the sound speeds and the Debye temperature. The hydrostatic bulk modulus is a single crystal's, in the limit of zero pressure. The minimum conductivity is Cahill's estimate of what vibrations alone would carry in the same solid fully disordered, at high temperature, and isn't the crystal's.", "An elastically stable crystal can still have unstable vibrations.", "The remaining notes are on the crystal's structure and ground state.", "The gap in r²SCAN is typically 20 to 30% too narrow, by our tests."], "structure": {"cell": {"a": 5.829, "c": 10.462}, "sites": [["K", "2c", 0, 0, 0.3213], ["K", "2d", "1/3", "2/3", 0.1127], ["Zr", "1a", 0, 0, 0], ["Zr", "2d", "1/3", "2/3", 0.4759], ["Zr", "2d", "1/3", "2/3", 0.7836], ["O", "6i", 0.165, 0.835, 0.8785], ["O", "6i", 0.4905, 0.5095, 0.6226]], "relaxed_in": "r²SCAN", "starting_structure": "a measured one from the Crystallography Open Database"}, "values": {"bulk_modulus_GPa": 139, "shear_modulus_GPa": 59.9, "young_modulus_GPa": 157, "poisson_ratio": 0.31, "elastically_stable": true, "elastic_constants_GPa": {"C11": 244, "C12": 97.6, "C13": 81.0, "C33": 247, "C44": 42.0, "C14": 7.6}, "density_g_per_cm3": 4.34, "hydrostatic_bulk_modulus_GPa": 139, "bulk_modulus_bounds_GPa": [139, 139], "shear_modulus_bounds_GPa": [56.7, 63.1], "universal_anisotropy_index": 0.57, "bulk_over_shear_modulus": 2.33, "young_moduli_along_x_y_z_GPa": [192, 192, 209], "linear_compressibilities_along_x_y_z_per_TPa": [2.33, 2.33, 2.52], "longitudinal_sound_speed_km_per_s": 7.11, "transverse_sound_speed_km_per_s": 3.72, "mean_sound_speed_km_per_s": 4.16, "debye_temperature_K": 506, "minimum_lattice_thermal_conductivity_W_per_m_K": 1.4}, "ground_state": {"method": "r²SCAN", "program": "dft", "energy_above_hull_meV_per_atom": 0, "magnetic_order": "none"}, "run_times": {"this_property": ["r²SCAN relaxation in a fixed cell for the elastic constants, 5 runs (21 atoms, 75 k-points): from 8 s (1 step) to 24 s (5 steps) on 16 vCPUs, summing to 84 s."]}}